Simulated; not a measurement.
{"formula": "Na2BaCuV2O8", "space_group": "C2/c", "property": "a calculation that gave no result", "of": {"calculation": "magnetocrystalline anisotropy", "settings": {"functional": "r2SCAN", "self-consistent": false}}, "method": {"name": "magnetocrystalline anisotropy, for the crystal as relaxed in r²SCAN+U (U = 3 eV on Cu and 1 eV on V)", "program": "dft"}, "notes": ["The remaining notes are on the crystal's structure and ground state.", "In our tests on ten oxides and oxychlorides of divalent Cu, the gap in r²SCAN with a U missed measured ones by 0.4 eV on average, and was from 1.0 too narrow to 0.4 too wide.", "r²SCAN+U can choose the wrong magnetic order, or give one to a crystal that really has none."], "caution": "The crystal's structure or ground state is in some doubt; see the notes after the results.", "structure": {"cell": {"a": 9.368, "b": 5.705, "c": 14.001, "beta": 92.7}, "sites": [["Na", "8f", 0.1612, 0.4285, 0.0883], ["Ba", "4e", 0, 0.8865, 0.25], ["Cu", "4a", 0, 0, 0], ["V", "8f", 0.1771, 0.422, 0.3715], ["O", "8f", 0.0547, 0.1984, 0.394], ["O", "8f", 0.1275, 0.3249, 0.9232], ["O", "8f", 0.1527, 0.1445, 0.5842], ["O", "8f", 0.1822, 0.472, 0.2531]], "relaxed_in": "r²SCAN+U (U = 3 eV on Cu and 1 eV on V)", "starting_structure": "a measured one from the Crystallography Open Database"}, "ground_state": {"method": "r²SCAN+U", "program": "dft", "energy_above_hull_meV_per_atom": 0, "magnetic_order": "ferromagnetic", "kind_of_order_is_decided_in_this_method": false}, "notes_on_the_results": {"notes": ["The anisotropy is not settled, since second variation couldn't be solved, and self-consistent runs alone aren't made for an order of so low a symmetry. The finest k-mesh has 30 points, with a smearing of 0.05 eV.", "The remaining notes are on the crystal's structure and ground state.", "The magnetic order is undecided, since the lowest states are too close to rank with confidence.", "The gap depends on the order: in r²SCAN+U and on the same k-points, another state, with opposed spins and no net moment, has a gap that is 0.15 eV wider."]}, "run_times": {"this_calculation": ["r²SCAN single point with force-theorem magnetic anisotropy, stopped by an error (28 atoms, 30 k-points, spin-polarised): 51 s on 16 vCPUs (AMD EPYC).", "r²SCAN single point (28 atoms, 30 k-points, spin-polarised): 24 s on 16 vCPUs (AMD EPYC).", "pymatgen, Ewald sums of magnetic dipoles: 1 s on 4 vCPUs (AMD EPYC).", "Together these used 20 vCPU-minutes."]}}